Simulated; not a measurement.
{"formula": "La2IrZn7", "space_group": "P-4m2", "property": "orbital make-up of the electronic states", "method": {"name": "r²SCAN, with Löwdin's projections of the states", "program": "our DFT code", "known_error": "In our tests on 61 crystals, our DFT code and VASP agreed within 0.05 eV on a centre and 1 point on a share nine times in ten, but another choice of orbitals often changes a share by 10 to 60% of itself, and typically moves a centre by 0.1 eV, or by 0.3 for an early metal's d and 0.7 for a metal's p."}, "notes": ["Our DFT code projects the states on free atoms' orbitals, made orthogonal by Löwdin's method, and our own script averages over energy, so counts and shares are approximate.", "A shell's centre is the mean energy of the middle 80% of its filled states, over all its element's atoms, and its marks are the means around their 10% and 90% points. Its count includes its share of the bonds, so a formally empty shell has one too.", "In our tests against measurement (in arXiv:1505.05245 and arXiv:2007.11150), r²SCAN put the d states of Zn and Cd 1.6 to 3.2 eV too high.", "Energies are from the Fermi level, and states are counted down to −12 eV, or −17 for La 5d and Zn 3d. A shell may have gaps between its marks, so its centre is a mean and needn't be a level. Weight in a distant band can pull a mark far out, and the centre too.", "Densities of states are of both spins, and are converged to about 5%, except beside narrow peaks and in dips. Those at the Fermi level are averaged over about 0.1 eV, so beside a steep edge they take in its tail.", "The d shell of La is wide enough to take in part of the neighbours' states, so its weight in the filled states and at the Fermi level can be too high.", "The f shell of La is empty in the free atom, so its count is mixed in from other states, and its weight in the filled states and at the Fermi level depends much on the projection.", "These states are calculated without spin–orbit coupling, which would split Ir 5d."], "caution": "Some of these results are doubtful; see the notes after them.", "values": {"filled_shells": {"La 5d": {"electrons_per_atom": 2.7, "centre_eV": -2.13, "lower_mark_eV": -6.2, "upper_mark_eV": -0.2}, "La 4f": {"electrons_per_atom": 0.2, "centre_eV": -1.52, "lower_mark_eV": -4.9, "upper_mark_eV": -0.2}, "Ir 5d": {"electrons_per_atom": 8.4, "centre_eV": -2.32, "lower_mark_eV": -4.4, "upper_mark_eV": -1.0}, "Zn 3d": {"electrons_per_atom": 10.0, "centre_eV": -7.34, "lower_mark_eV": -7.8, "upper_mark_eV": -6.8}}, "states_at_the_fermi_level_per_eV_per_atom": 0.52, "mean_states_per_eV_per_atom_in_ranges_from_the_fermi_level": {"−1.5 to 0 eV": 0.53, "−0.3 to 0 eV": 0.58, "0 to 0.3 eV": 0.55, "0 to 1.5 eV": 0.48}, "shares_at_the_fermi_level_percent": {"La 5d": 44, "Ir 5d": 8, "La 4f": 4, "Zn 3d": 1, "the rest": 42}, "states_at_the_fermi_level_per_eV_per_atom_of_its_element": {"La 5d": 1.15, "La 4f": 0.1, "Ir 5d": 0.42, "Zn 3d": 0.011}}, "structure": {"cell": {"a": 4.306, "c": 10.289}, "sites": [["La", "2g", 0, 0.5, 0.2402], ["Ir", "1a", 0, 0, 0], ["Zn", "1b", 0.5, 0.5, 0], ["Zn", "1c", 0.5, 0.5, 0.5], ["Zn", "1d", 0, 0, 0.5], ["Zn", "2g", 0, 0.5, 0.6288], ["Zn", "2g", 0, 0.5, 0.8723]], "relaxed_in": "r²SCAN", "starting_structure": "a calculated one from the Alexandria database"}, "ground_state": {"method": "r²SCAN", "program": "our DFT code", "energy_above_hull_meV_per_atom": 60, "magnetic_order": "none"}, "notes_on_the_results": {"notes": ["Within 1.5 eV of the Fermi level the density of states, per eV and atom and averaged over about 0.1 eV, is highest (0.67) at −0.40 eV. Within 1.5 eV of the Fermi level it is lowest (0.35) at −1.35 eV.", "The rest of the states lies in shells that aren't named, such as most elements' outer s, or in no orbital, as between the atoms. At the Fermi level it is so large that the named shells are a poor description. Most metals' empty p shells aren't projected on, so their neighbours' counts and shares take in part of that weight."]}, "run_times": {"this_property": ["Our DFT code, r²SCAN single point with density of states (10 atoms, 256 k-points, 1,575-point k-mesh for the density of states): 25 s on 16 vCPUs (AMD EPYC)."]}}